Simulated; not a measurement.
{"material": "Ti₃Sb on SiGe(001)", "family": "metallic compounds on silicon and germanium", "design": {"semiconductor": "SiGe", "face": "(001)", "contact": "Ti3Sb"}, "name": "Ti₃Sb on SiGe(001)", "semiconductor": "SiGe", "semiconductor_face": "(001)", "contact": "Ti3Sb", "contact_structure": "relaxed from COD 1531827", "contact_space_group": "Pm-3n", "spin": "none, so any magnetic order is left out", "terminating_element": null, "segregated_element": null, "method": "Periodic cells of alternating semiconductor and contact, each with two interfaces and its own orientation of the contact, which takes the strain. The learned potential PET-MAD chose each cell's endings and arrangement. Our DFT code then relaxed all but the semiconductor's middle in r²SCAN (PAW, 480 eV). A barrier joins r²SCAN's Fermi level to the bulk's HSE06 band edges through the electrostatic potential in that middle, with spin–orbit coupling in the valence edge. It and the interface energy are means of the cell's two interfaces. The interface energy is against the bulk semiconductor and the strained contact, whose strain energy is the learned potential's, at the chemical potentials given, and against the pure element for any added atoms. A relaxation has settled once its forces are under 0.12 eV/Å and the next step promises under 0.03 eV, or once they are under 0.35 eV/Å and two steps have gained under 0.03 eV.", "check_against_measurements": {"summary": "This method failed its comparison with measurements on such contacts. Against published barriers of 12 compound contacts on Si and Ge, half of them sputtered nitrides and most with one reading, it was 0.30 eV off (root mean square). The difference between two contacts was 0.36 eV off, which is worse than the 0.26 eV of predicting none, and had the right sign in only 7 of 18 pairs that differ by 0.2 eV or more. Three of the nitrides, including the worst miss, had an amorphous layer at the interface, which the calculation lacks, but it fails without them too. SiGe and interface energies are unchecked. So these values are this method's, and aren't known to be a real contact's.", "properties": {}}, "notes": ["every interface is clean and at 0 K; the search lets the outer 3 to 4 Å of each crystal mix, which for a reactive metal can take up most or all of the contact, as that may be only 11 Å thick", "the search is short and can miss the lowest arrangement, and the barriers have no image lowering or band bending", "the k-mesh is shifted to leave out the zone's centre, so states at a band's very edge aren't sampled; a negative barrier means that the Fermi level lies in the band, and its size is rough", "VASP supplied the band edges' small steps from the k-mesh to the true extrema, and the spin–orbit shift", "SiGe is an ordered crystal, which stands for the alloy with equal parts"], "caution": "Some of these results are doubtful; see the notes after them.", "electron_barrier_eV": 0.45, "hole_barrier_eV": 0.58, "hse06_band_gap_eV": 1.03, "interface_energy_J_per_m2": 0.18, "values_are": "means over the cells", "cells_without_a_result": 0, "barrier_standard_error_eV": 0.1, "barrier_standard_error_is": "from the 0.14 eV by which such a contact's cells usually scatter", "chemical_potentials_against_the_elements_eV": {"Si": 0.01, "Ge": 0.01, "Ti": -0.29, "Sb": -0.88}, "cells": [{"contact_face": "(210)", "contact_strains_percent": [6.6, -4.7], "area_angstrom2": 61.5, "formula": "Ge36Sb10Si40Ti39", "electron_barrier_eV": 0.41, "hole_barrier_eV": 0.63, "interface_energy_J_per_m2": 0.25, "rough_electron_barriers_at_the_semiconductors_upper_and_lower_faces_from_the_field_in_its_middle_eV": [0.55, 0.26], "k_mesh": [6, 2, 1], "largest_force_eV_per_angstrom": 0.059, "relaxation_settled": true, "thickest_mixed_layer_angstrom": 2.5, "contact_atoms": 49, "contact_atoms_over_3.6_angstrom_from_the_semiconductors": 27, "structure_from_the_learned_potential": {"lattice_angstrom": [[3.921, 3.921, 0.0], [-7.841, 7.841, 0.0], [-0.94, -0.26, 39.353]], "species": ["Ti", "Ti", "Sb", "Ti", "Ti", "Ti", "Ti", "Sb", "Ti", "Si", "Ti", "Ti", "Ti", "Ti", "Si", "Si", "Ti", "Ge", "Ti", "Ge", "Ge", "Ge", "Si", "Si", "Si", "Si", "Si", "Ge", "Ge", "Ge", "Ge", "Si", "Si", "Si", "Si", "Ge", "Ge", "Ge", "Ge", "Si", "Si", "Si", "Si", "Ge", "Ge", "Ge", "Ge", "Si", "Si", "Si", "Si", "Ge", "Ge", "Ge", "Ge", "Si", "Si", "Si", "Si", "Ge", "Ge", "Ge", "Ge", "Si", "Si", "Si", "Si", "Ge", "Ge", "Ge", "Ge", "Si", "Si", "Si", "Si", "Ge", "Ge", "Ge", "Ge", "Si", "Si", "Si", "Si", "Ge", "Ti", "Ge", "Ge", "Si", "Ti", "Ge", "Si", "Si", "Ti", "Si", "Ti", "Ti", "Ti", "Ti", "Sb", "Ti", "Sb", "Ti", "Ti", "Ti", "Ti", "Sb", "Ti", "Ti", "Sb", "Ti", "Ti", "Ti", "Ti", "Sb", "Ti", "Ti", "Sb", "Ti", "Ti", "Ti", "Ti", "Sb", "Ti", "Ti", "Sb"], "cartesian_positions_angstrom": [[-2.558, 5.669, -15.831], [1.929, 4.795, -15.367], [0.089, 6.898, -15.249], [-4.984, 9.582, -15.169], [-2.118, 8.692, -14.928], [-6.994, 7.583, -14.759], [-1.104, 4.084, -14.613], [-4.334, 6.929, -14.15], [0.302, 2.177, -13.318], [2.538, 3.607, -13.316], [-1.566, 6.55, -13.027], [1.193, 5.729, -12.874], [-3.485, 4.518, -12.712], [-5.042, 9.036, -12.394], [-0.903, 4.159, -12.084], [-7.315, 7.73, -11.946], [-1.866, 9.614, -11.885], [-3.462, 7.201, -11.459], [1.844, 3.963, -10.81], [-0.092, 2.07, -10.606], [-0.064, 6.383, -10.606], [-3.894, 9.93, -10.227], [-3.867, 5.161, -10.184], [1.87, 5.941, -9.095], [-1.953, 5.917, -9.076], [1.881, 2.003, -9.054], [-5.792, 5.809, -8.987], [-1.904, 3.955, -7.651], [-5.851, 7.845, -7.678], [1.931, 3.967, -7.632], [-2.006, 7.798, -7.581], [3.935, 3.926, -6.281], [-0.003, 3.919, -6.225], [-3.908, 3.918, -6.266], [-3.944, 7.846, -6.219], [0.0, 1.96, -4.852], [0.0, 5.881, -4.852], [-3.921, 5.881, -4.852], [-3.921, 9.802, -4.852], [-1.96, 9.802, -3.465], [1.96, 1.96, -3.465], [-1.96, 1.96, -3.465], [-1.96, 5.881, -3.465], [-5.881, 7.841, -2.079], [1.96, 3.921, -2.079], [-1.96, 3.921, -2.079], [-1.96, 7.841, -2.079], [-3.921, 3.921, -0.693], [-3.921, 7.841, -0.693], [3.921, 3.921, -0.693], [0.0, 3.921, -0.693], [-3.921, 5.881, 0.693], [-3.921, 9.802, 0.693], [0.0, 1.96, 0.693], [0.0, 5.881, 0.693], [-1.96, 1.96, 2.079], [-1.96, 5.881, 2.079], [-5.881, 5.881, 2.079], [1.96, 1.96, 2.079], [-1.96, 3.921, 3.465], [-1.96, 7.841, 3.465], [-5.881, 7.841, 3.465], [1.96, 3.921, 3.465], [3.921, 3.921, 4.852], [0.0, 3.921, 4.852], [0.0, 7.841, 4.852], [-3.921, 7.841, 4.852], [-0.034, 1.953, 6.226], [-0.032, 5.875, 6.258], [-3.88, 5.888, 6.222], [-3.885, 9.803, 6.27], [-5.917, 9.756, 7.595], [1.925, 5.875, 7.638], [-5.78, 5.897, 7.649], [-1.98, 5.928, 7.692], [1.922, 3.868, 8.98], [-2.087, 3.916, 9.016], [-5.824, 7.86, 9.056], [-1.903, 7.902, 9.1], [-3.93, 11.112, 10.22], [-0.105, 3.593, 10.299], [-3.847, 8.591, 10.385], [-0.018, 7.849, 10.648], [0.02, 1.491, 11.579], [1.726, 3.834, 12.079], [-2.486, 2.521, 12.299], [-4.591, 5.59, 12.362], [-0.863, 4.356, 12.467], [-3.53, 10.578, 12.632], [-3.276, 7.9, 12.667], [-1.079, 6.711, 12.645], [-5.913, 9.18, 13.177], [-0.436, 2.319, 14.094], [-5.49, 6.837, 14.336], [0.292, 5.408, 14.516], [-2.891, 6.295, 14.735], [-0.918, 8.224, 14.798], [-3.81, 9.051, 14.931], [2.357, 3.551, 14.946], [-6.779, 8.613, 15.589], [-2.156, 3.78, 15.893], [-5.255, 6.835, 16.784], [-0.511, 6.077, 17.063], [2.356, 5.235, 17.175], [0.429, 3.245, 17.102], [-2.569, 8.021, 17.22], [-4.568, 10.082, 17.319], [-3.746, 5.274, 17.762], [-6.875, 8.502, 18.416], [-2.114, 3.735, 18.825], [2.603, 2.955, 19.577], [-2.368, 9.827, 19.591], [-4.308, 7.887, 19.596], [0.604, 4.936, 19.465], [-1.358, 6.92, 19.498], [-0.604, 2.224, 20.147], [-3.69, 5.296, 20.652], [-6.801, 8.429, 21.293], [-2.147, 7.603, 21.801], [0.843, 6.676, 21.792], [-1.12, 4.74, 21.817], [-4.064, 9.625, 21.983], [1.723, 3.714, 21.83], [-5.271, 6.913, 22.396], [-0.591, 2.101, 23.05]]}, "structure_relaxed_in_r2scan": {"lattice_angstrom": [[3.921, 3.921, 0.0], [-7.841, 7.841, 0.0], [-0.779, -0.19, 39.298]], "species": ["Ti", "Ti", "Sb", "Ti", "Ti", "Ti", "Ti", "Sb", "Ti", "Si", "Ti", "Ti", "Ti", "Ti", "Si", "Si", "Ti", "Ge", "Ti", "Ge", "Ge", "Ge", "Si", "Si", "Si", "Si", "Si", "Ge", "Ge", "Ge", "Ge", "Si", "Si", "Si", "Si", "Ge", "Ge", "Ge", "Ge", "Si", "Si", "Si", "Si", "Ge", "Ge", "Ge", "Ge", "Si", "Si", "Si", "Si", "Ge", "Ge", "Ge", "Ge", "Si", "Si", "Si", "Si", "Ge", "Ge", "Ge", "Ge", "Si", "Si", "Si", "Si", "Ge", "Ge", "Ge", "Ge", "Si", "Si", "Si", "Si", "Ge", "Ge", "Ge", "Ge", "Si", "Si", "Si", "Si", "Ge", "Ti", "Ge", "Ge", "Si", "Ti", "Ge", "Si", "Si", "Ti", "Si", "Ti", "Ti", "Ti", "Ti", "Sb", "Ti", "Sb", "Ti", "Ti", "Ti", "Ti", "Sb", "Ti", "Ti", "Sb", "Ti", "Ti", "Ti", "Ti", "Sb", "Ti", "Ti", "Sb", "Ti", "Ti", "Ti", "Ti", "Sb", "Ti", "Ti", "Sb"], "cartesian_positions_angstrom": [[-2.755, 5.588, -15.752], [1.771, 4.763, -15.333], [-0.134, 6.82, -15.169], [-5.157, 9.557, -15.147], [-2.241, 8.703, -14.751], [-7.12, 7.505, -14.664], [-1.305, 4.016, -14.531], [-4.429, 6.965, -14.057], [0.127, 2.112, -13.314], [2.388, 3.592, -13.3], [-1.756, 6.504, -12.752], [0.996, 5.635, -12.841], [-3.577, 4.39, -12.762], [-5.264, 9.072, -12.326], [-1.001, 4.051, -12.009], [-7.466, 7.673, -11.926], [-1.828, 9.726, -11.823], [-3.572, 7.612, -11.24], [1.821, 3.864, -10.764], [-0.137, 2.026, -10.65], [0.042, 6.432, -10.528], [-3.873, 9.948, -10.127], [-3.683, 5.259, -10.333], [1.92, 5.931, -9.053], [-1.857, 5.904, -9.058], [1.878, 1.976, -8.999], [-5.682, 5.817, -9.023], [-1.86, 3.954, -7.627], [-5.823, 7.813, -7.667], [1.958, 3.947, -7.617], [-1.953, 7.814, -7.607], [3.958, 3.917, -6.273], [0.034, 3.919, -6.207], [-3.879, 3.919, -6.262], [-3.901, 7.853, -6.227], [0.0, 1.96, -4.852], [0.0, 5.881, -4.852], [-3.921, 5.881, -4.852], [-3.921, 9.802, -4.852], [-1.96, 9.802, -3.465], [1.96, 1.96, -3.465], [-1.96, 1.96, -3.465], [-1.96, 5.881, -3.465], [-5.881, 7.841, -2.079], [1.96, 3.921, -2.079], [-1.96, 3.921, -2.079], [-1.96, 7.841, -2.079], [-3.921, 3.921, -0.693], [-3.921, 7.841, -0.693], [3.921, 3.921, -0.693], [0.0, 3.921, -0.693], [-3.921, 5.881, 0.693], [-3.921, 9.802, 0.693], [0.0, 1.96, 0.693], [0.0, 5.881, 0.693], [-1.96, 1.96, 2.079], [-1.96, 5.881, 2.079], [-5.881, 5.881, 2.079], [1.96, 1.96, 2.079], [-1.96, 3.921, 3.465], [-1.96, 7.841, 3.465], [-5.881, 7.841, 3.465], [1.96, 3.921, 3.465], [3.921, 3.921, 4.852], [0.0, 3.921, 4.852], [0.0, 7.841, 4.852], [-3.921, 7.841, 4.852], [-0.037, 1.954, 6.221], [-0.031, 5.871, 6.249], [-3.888, 5.886, 6.212], [-3.896, 9.81, 6.262], [-5.925, 9.766, 7.586], [1.921, 5.869, 7.63], [-5.792, 5.897, 7.619], [-1.982, 5.909, 7.663], [1.915, 3.868, 8.994], [-2.102, 3.904, 9.014], [-5.841, 7.862, 9.042], [-1.921, 7.894, 9.047], [-3.918, 11.054, 10.188], [-0.114, 3.509, 10.291], [-3.857, 8.61, 10.306], [-0.063, 7.859, 10.616], [0.101, 1.45, 11.65], [1.754, 3.824, 12.049], [-2.431, 2.476, 12.255], [-4.685, 5.626, 12.328], [-0.834, 4.359, 12.421], [-3.469, 10.573, 12.617], [-3.262, 7.862, 12.604], [-1.034, 6.732, 12.616], [-5.869, 9.269, 13.222], [-0.416, 2.397, 14.117], [-5.501, 6.823, 14.403], [0.307, 5.426, 14.476], [-2.912, 6.283, 14.735], [-0.933, 8.198, 14.789], [-3.791, 9.043, 14.906], [2.401, 3.579, 14.973], [-6.706, 8.686, 15.619], [-2.168, 3.781, 15.892], [-5.23, 6.812, 16.847], [-0.486, 6.041, 17.042], [2.362, 5.266, 17.217], [0.465, 3.249, 17.12], [-2.546, 8.01, 17.214], [-4.576, 10.07, 17.334], [-3.734, 5.274, 17.757], [-6.884, 8.501, 18.453], [-2.14, 3.762, 18.796], [2.564, 2.931, 19.598], [-2.395, 9.791, 19.612], [-4.313, 7.896, 19.631], [0.584, 4.941, 19.463], [-1.384, 6.908, 19.53], [-0.637, 2.238, 20.177], [-3.714, 5.296, 20.669], [-6.754, 8.443, 21.33], [-2.163, 7.617, 21.832], [0.812, 6.681, 21.77], [-1.142, 4.777, 21.821], [-4.065, 9.624, 22.023], [1.672, 3.701, 21.839], [-5.292, 6.896, 22.439], [-0.594, 2.146, 23.034]]}}, {"contact_face": "(100)", "contact_strains_percent": [6.6, 6.6], "area_angstrom2": 61.5, "formula": "Ge34Sb14Si34Ti44", "electron_barrier_eV": 0.5, "hole_barrier_eV": 0.53, "interface_energy_J_per_m2": 0.12, "rough_electron_barriers_at_the_semiconductors_upper_and_lower_faces_from_the_field_in_its_middle_eV": [0.42, 0.59], "depth_of_the_deepest_atom_whose_bonding_differs_from_the_bulks_angstrom": 4.1, "k_mesh": [4, 4, 1], "largest_force_eV_per_angstrom": 0.099, "relaxation_settled": true, "thickest_mixed_layer_angstrom": 0.9, "contact_atoms": 58, "contact_atoms_over_3.6_angstrom_from_the_semiconductors": 38, "structure_from_the_learned_potential": {"lattice_angstrom": [[7.841, 0.0, 0.0], [0.0, 7.841, 0.0], [-0.021, -1.984, 40.407]], "species": ["Ti", "Ti", "Ti", "Ti", "Sb", "Sb", "Ti", "Ti", "Sb", "Sb", "Ti", "Ti", "Ti", "Ti", "Si", "Si", "Ge", "Ge", "Ti", "Ti", "Ge", "Ge", "Si", "Si", "Si", "Si", "Ge", "Ge", "Ge", "Ge", "Si", "Si", "Si", "Si", "Ge", "Ge", "Ge", "Ge", "Si", "Si", "Si", "Si", "Ge", "Ge", "Ge", "Ge", "Si", "Si", "Si", "Si", "Ge", "Ge", "Ge", "Ge", "Si", "Si", "Si", "Si", "Ge", "Ge", "Ge", "Ge", "Si", "Si", "Si", "Si", "Ge", "Ge", "Ge", "Ge", "Si", "Si", "Si", "Si", "Ge", "Ge", "Ge", "Ge", "Ti", "Ti", "Si", "Si", "Si", "Si", "Ge", "Ge", "Ti", "Ti", "Ti", "Ti", "Sb", "Sb", "Ti", "Ti", "Sb", "Sb", "Ti", "Ti", "Ti", "Ti", "Ti", "Ti", "Sb", "Sb", "Ti", "Ti", "Ti", "Ti", "Ti", "Ti", "Ti", "Ti", "Sb", "Sb", "Ti", "Ti", "Ti", "Ti", "Sb", "Sb", "Ti", "Ti", "Ti", "Ti", "Ti", "Ti"], "cartesian_positions_angstrom": [[6.567, 0.346, -15.246], [2.646, 4.267, -15.246], [4.531, 6.148, -15.215], [0.611, 2.227, -15.215], [1.685, 7.127, -15.15], [5.606, 3.206, -15.15], [3.841, 1.004, -13.665], [7.761, 4.925, -13.665], [5.863, 6.903, -12.943], [1.942, 2.983, -12.944], [2.682, 5.927, -12.777], [6.602, 2.006, -12.777], [0.809, 0.218, -12.522], [4.73, 4.138, -12.522], [3.144, 0.09, -11.222], [7.064, 4.011, -11.223], [4.456, 2.189, -10.875], [0.536, 6.11, -10.876], [5.904, -0.06, -10.374], [1.984, 3.861, -10.375], [3.857, 5.758, -10.373], [7.777, 1.837, -10.373], [2.146, 1.47, -9.551], [6.067, 5.39, -9.551], [5.892, 1.918, -8.811], [1.971, 5.839, -8.811], [1.95, 3.725, -7.657], [5.87, 7.645, -7.657], [5.883, 3.966, -7.611], [1.962, 0.045, -7.61], [3.894, 3.929, -6.26], [3.94, -0.004, -6.249], [0.018, 3.916, -6.249], [-0.027, 0.008, -6.26], [3.921, 5.881, -4.852], [3.921, 1.96, -4.852], [0.0, 5.881, -4.852], [0.0, 1.96, -4.852], [5.881, 1.96, -3.465], [5.881, 5.881, -3.465], [1.96, 1.96, -3.465], [1.96, 5.881, -3.465], [5.881, 3.921, -2.079], [5.881, 0.0, -2.079], [1.96, 3.921, -2.079], [1.96, 0.0, -2.079], [0.0, 0.0, -0.693], [0.0, 3.921, -0.693], [3.921, 0.0, -0.693], [3.921, 3.921, -0.693], [0.0, 1.96, 0.693], [0.0, 5.881, 0.693], [3.921, 1.96, 0.693], [3.921, 5.881, 0.693], [1.96, 5.881, 2.079], [1.96, 1.96, 2.079], [5.881, 5.881, 2.079], [5.881, 1.96, 2.079], [1.96, 0.0, 3.465], [1.96, 3.921, 3.465], [5.881, 0.0, 3.465], [5.881, 3.921, 3.465], [3.921, 3.921, 4.852], [3.921, 0.0, 4.852], [7.841, 3.921, 4.852], [7.841, 0.0, 4.852], [3.937, 5.876, 6.25], [3.89, 1.963, 6.245], [7.811, 5.884, 6.246], [7.858, 1.955, 6.251], [5.872, 2.005, 7.598], [1.952, 5.925, 7.598], [1.954, 1.871, 7.676], [5.874, 5.792, 7.676], [5.912, 0.042, 8.896], [1.991, 3.962, 8.896], [2.154, 7.611, 9.277], [6.075, 3.69, 9.277], [6.014, 5.936, 10.469], [2.093, 2.015, 10.469], [0.038, 7.775, 10.489], [3.959, 3.854, 10.489], [0.57, 4.097, 11.099], [4.49, 0.176, 11.099], [6.996, 2.113, 11.238], [3.075, 6.034, 11.238], [0.725, 6.069, 12.621], [4.646, 2.148, 12.621], [6.58, 0.065, 12.817], [2.66, 3.986, 12.817], [5.788, 4.947, 12.992], [1.867, 1.026, 12.993], [7.72, 3.01, 13.752], [3.799, 6.931, 13.751], [5.586, 1.222, 15.218], [1.665, 5.143, 15.218], [4.523, 4.163, 15.286], [0.603, 0.242, 15.286], [6.556, 6.197, 15.306], [2.635, 2.277, 15.306], [7.627, 3.091, 16.476], [3.706, 7.012, 16.476], [1.724, 1.138, 17.752], [5.645, 5.058, 17.752], [0.692, 6.094, 17.749], [4.612, 2.173, 17.749], [6.632, 0.158, 17.722], [2.711, 4.078, 17.722], [7.598, 3.109, 18.992], [3.677, 7.03, 18.991], [2.733, 2.154, 20.238], [6.653, 6.074, 20.238], [5.635, 1.149, 20.237], [1.715, 5.069, 20.238], [0.709, 0.132, 20.238], [4.63, 4.053, 20.238], [7.599, 3.106, 21.486], [3.679, 7.027, 21.486], [1.724, 1.13, 22.723], [5.644, 5.051, 22.723], [0.689, 6.088, 22.73], [4.61, 2.168, 22.73], [6.626, 0.152, 22.755], [2.705, 4.073, 22.755], [7.635, 3.081, 24.003], [3.714, 7.001, 24.003]]}, "structure_relaxed_in_r2scan": {"lattice_angstrom": [[7.841, 0.0, 0.0], [0.0, 7.841, 0.0], [0.003, -2.017, 40.337]], "species": ["Ti", "Ti", "Ti", "Ti", "Sb", "Sb", "Ti", "Ti", "Sb", "Sb", "Ti", "Ti", "Ti", "Ti", "Si", "Si", "Ge", "Ge", "Ti", "Ti", "Ge", "Ge", "Si", "Si", "Si", "Si", "Ge", "Ge", "Ge", "Ge", "Si", "Si", "Si", "Si", "Ge", "Ge", "Ge", "Ge", "Si", "Si", "Si", "Si", "Ge", "Ge", "Ge", "Ge", "Si", "Si", "Si", "Si", "Ge", "Ge", "Ge", "Ge", "Si", "Si", "Si", "Si", "Ge", "Ge", "Ge", "Ge", "Si", "Si", "Si", "Si", "Ge", "Ge", "Ge", "Ge", "Si", "Si", "Si", "Si", "Ge", "Ge", "Ge", "Ge", "Ti", "Ti", "Si", "Si", "Si", "Si", "Ge", "Ge", "Ti", "Ti", "Ti", "Ti", "Sb", "Sb", "Ti", "Ti", "Sb", "Sb", "Ti", "Ti", "Ti", "Ti", "Ti", "Ti", "Sb", "Sb", "Ti", "Ti", "Ti", "Ti", "Ti", "Ti", "Ti", "Ti", "Sb", "Sb", "Ti", "Ti", "Ti", "Ti", "Sb", "Sb", "Ti", "Ti", "Ti", "Ti", "Ti", "Ti"], "cartesian_positions_angstrom": [[6.578, 0.364, -15.232], [2.657, 4.285, -15.232], [4.52, 6.107, -15.212], [0.6, 2.186, -15.212], [1.701, 7.129, -15.142], [5.622, 3.208, -15.142], [3.858, 1.001, -13.633], [7.779, 4.922, -13.633], [5.86, 6.891, -12.949], [1.94, 2.97, -12.949], [2.702, 5.848, -12.789], [6.623, 1.927, -12.789], [0.84, 0.209, -12.462], [4.761, 4.13, -12.462], [3.17, 0.046, -11.224], [7.091, 3.966, -11.224], [4.454, 2.192, -10.806], [0.533, 6.112, -10.806], [5.905, -0.092, -10.366], [1.985, 3.828, -10.366], [3.847, 5.73, -10.386], [7.767, 1.81, -10.386], [2.142, 1.427, -9.597], [6.062, 5.348, -9.597], [5.905, 1.911, -8.782], [1.984, 5.832, -8.782], [1.943, 3.709, -7.67], [5.863, 7.63, -7.67], [5.884, 3.971, -7.621], [1.963, 0.05, -7.621], [3.88, 3.933, -6.264], [3.947, -0.005, -6.249], [0.027, 3.916, -6.249], [-0.041, 0.013, -6.264], [3.921, 5.881, -4.852], [3.921, 1.96, -4.852], [0.0, 5.881, -4.852], [0.0, 1.96, -4.852], [5.881, 1.96, -3.465], [5.881, 5.881, -3.465], [1.96, 1.96, -3.465], [1.96, 5.881, -3.465], [5.881, 3.921, -2.079], [5.881, 0.0, -2.079], [1.96, 3.921, -2.079], [1.96, 0.0, -2.079], [0.0, 0.0, -0.693], [0.0, 3.921, -0.693], [3.921, 0.0, -0.693], [3.921, 3.921, -0.693], [0.0, 1.96, 0.693], [0.0, 5.881, 0.693], [3.921, 1.96, 0.693], [3.921, 5.881, 0.693], [1.96, 5.881, 2.079], [1.96, 1.96, 2.079], [5.881, 5.881, 2.079], [5.881, 1.96, 2.079], [1.96, 0.0, 3.465], [1.96, 3.921, 3.465], [5.881, 0.0, 3.465], [5.881, 3.921, 3.465], [3.921, 3.921, 4.852], [3.921, 0.0, 4.852], [7.841, 3.921, 4.852], [7.841, 0.0, 4.852], [3.919, 5.881, 6.245], [3.876, 1.964, 6.255], [7.796, 5.885, 6.255], [7.84, 1.96, 6.245], [5.861, 1.986, 7.615], [1.94, 5.907, 7.615], [1.926, 1.887, 7.661], [5.846, 5.807, 7.661], [5.934, 0.026, 8.928], [2.014, 3.947, 8.929], [2.141, 7.682, 9.211], [6.062, 3.762, 9.212], [6.007, 5.928, 10.505], [2.086, 2.007, 10.505], [0.072, 7.76, 10.535], [3.993, 3.84, 10.535], [0.594, 4.077, 11.079], [4.514, 0.157, 11.079], [6.991, 2.08, 11.236], [3.07, 6.0, 11.236], [0.784, 6.049, 12.598], [4.705, 2.128, 12.598], [6.643, -0.026, 12.856], [2.722, 3.895, 12.856], [5.813, 4.931, 13.029], [1.892, 1.01, 13.029], [7.765, 2.994, 13.747], [3.844, 6.914, 13.747], [5.628, 1.21, 15.241], [1.707, 5.131, 15.241], [4.538, 4.121, 15.309], [0.618, 0.2, 15.309], [6.608, 6.186, 15.335], [2.688, 2.266, 15.335], [7.621, 3.113, 16.503], [3.7, 7.033, 16.502], [1.71, 1.155, 17.758], [5.63, 5.076, 17.758], [0.678, 6.112, 17.742], [4.598, 2.191, 17.742], [6.648, 0.15, 17.714], [2.727, 4.07, 17.714], [7.596, 3.124, 19.023], [3.676, 7.044, 19.023], [2.768, 2.16, 20.222], [6.689, 6.081, 20.223], [5.64, 1.159, 20.221], [1.72, 5.08, 20.221], [0.713, 0.102, 20.22], [4.634, 4.023, 20.22], [7.598, 3.123, 21.419], [3.678, 7.044, 21.419], [1.708, 1.142, 22.684], [5.628, 5.063, 22.684], [0.671, 6.101, 22.704], [4.592, 2.181, 22.704], [6.645, 0.145, 22.729], [2.725, 4.066, 22.729], [7.616, 3.087, 23.939], [3.695, 7.007, 23.939]]}}], "notes_on_the_results": {"notes": ["the chemical potentials given are in the middle of the range that the two crystals allow; the search could add or remove atoms at those, as if from a reservoir, and the interface energy includes what that gained; had the two crystals been their only source, with pure elements left over, the same cells would give about 0.4 J/m², or less if those elements reacted in turn", "in 1 of its 2 cells the two crystals have mixed, so the interface isn't abrupt: the barrier there is that of the mixed layer found, and not of the contact's own crystal and face, and the interface energy includes the heat of that reaction, as far as this thin cell and short search let it go"]}, "run_times": ["structure search with the learned potential PET-MAD, 2 runs (125 to 126 atoms): 639 to 645 s each on 16 vCPUs (AMD EPYC).", "r²SCAN relaxation in our DFT code, 2 runs (125 to 126 atoms): 116 to 120 s each on 16 vCPUs (AMD EPYC, Intel Xeon).", "r²SCAN single point in our DFT code (125 atoms): 391 s on 16 vCPUs (AMD EPYC).", "r²SCAN single point in our DFT code (126 atoms): 119 s on 16 vCPUs (AMD EPYC)."]}